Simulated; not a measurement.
{"material": "amorphous Ge₂₄Ag₉Te₆₇", "nominal_atomic_percent": {"Ag": 9.0, "Ge": 24.0, "Te": 67.0}, "how_its_cells_were_made": "The learned potential PET-MAD-S 1.6 cooled 6 melts of about 100 atoms (starting temperature 900 to 1000 K) at 6.9 to 7.8 K/ps, under 1 GPa and with its pressure corrected to DFT's, to 45% of their starting temperature, and then to 300 K in a few ps. VASP, in r²SCAN+rVV10 without spin, then relaxed each glass's atoms and volume at 0 K. The melts were cooled under a load, which was chosen to bring six trial glasses near their measured densities. So fast a quench leaves more disorder than a real glass has, and the composition may really crystallise or unmix.", "cell": "Number 1 of 6. One cell's values scatter about the glass's.", "atoms_in_the_cell": {"Ag": 8, "Ge": 24, "Te": 66}, "structure": {"method": "A learned potential's quench, last relaxed in r²SCAN+rVV10 by our DFT code.", "cubic_cell_side_angstrom": 14.535, "positions_angstrom": {"Ag": [[13.89, 0.23, 2.51], [1.41, 4.88, 1.95], [13.89, 5.64, 12.26], [7.82, 1.54, 2.17], [1.51, 7.38, 13.3], [6.72, 6.75, 13.65], [8.4, 10.71, 11.58], [0.01, 7.63, 4.8]], "Ge": [[11.23, 0.68, 7.83], [9.8, 6.38, 6.84], [11.94, 13.15, 11.66], [7.37, 9.61, 7.65], [12.24, 3.5, 0.39], [4.22, 13.11, 5.65], [4.08, 10.96, 10.18], [0.9, 14.06, 8.18], [8.88, 4.18, 5.2], [0.12, 11.04, 0.6], [11.25, 9.72, 7.61], [5.97, 5.15, 3.04], [10.04, 9.5, 4.15], [4.63, 11.51, 0.19], [5.34, 5.1, 10.25], [12.02, 11.24, 9.91], [2.91, 10.06, 8.01], [8.7, 0.26, 11.0], [10.82, 10.85, 0.07], [1.1, 1.54, 1.17], [8.19, 3.29, 12.95], [3.29, 12.68, 12.04], [2.89, 9.61, 4.14], [5.1, 14.28, 3.05]], "Te": [[13.18, 12.03, 3.18], [5.33, 7.53, 9.16], [2.52, 1.89, 11.25], [6.1, 1.79, 13.38], [0.11, 10.47, 10.23], [11.39, 5.16, 12.99], [4.38, 6.52, 4.69], [10.21, 2.29, 11.65], [3.58, 14.11, 8.02], [8.85, 3.73, 0.88], [12.91, 2.83, 6.63], [6.72, 12.03, 3.15], [6.86, 13.9, 0.8], [6.6, 2.87, 4.3], [3.22, 2.66, 2.48], [12.08, 13.44, 5.96], [2.39, 10.56, 13.51], [1.48, 6.18, 10.75], [2.8, 1.89, 5.09], [6.11, 0.61, 10.88], [7.68, 5.4, 11.43], [10.9, 9.34, 11.36], [0.7, 11.39, 7.23], [2.93, 13.16, 1.75], [9.31, 11.16, 6.28], [11.75, 7.81, 5.61], [9.43, 8.17, 9.01], [13.74, 9.07, 13.35], [10.75, 2.61, 3.97], [7.37, 0.24, 6.84], [0.92, 13.31, 10.95], [4.34, 8.65, 11.56], [10.65, 12.5, 2.22], [0.57, 3.16, 8.32], [1.55, 7.74, 7.16], [12.12, 8.27, 0.98], [9.51, 13.03, 12.82], [5.35, 3.5, 8.18], [8.56, 9.79, 0.98], [3.45, 4.38, 12.06], [4.95, 9.83, 2.29], [5.1, 5.12, 0.6], [2.8, 7.15, 1.23], [4.84, 10.48, 6.2], [14.0, 7.78, 9.06], [6.63, 11.44, 9.53], [11.97, 4.91, 2.7], [2.87, 0.43, 13.96], [2.14, 4.41, 6.3], [0.29, 3.64, 14.25], [11.55, 0.83, 0.88], [14.49, 4.89, 4.24], [9.34, 13.43, 8.82], [9.74, 7.42, 14.26], [7.73, 8.26, 4.79], [14.29, 0.56, 5.3], [13.43, 14.07, 13.73], [8.71, 14.47, 4.5], [8.4, 6.18, 2.99], [1.81, 12.16, 4.66], [12.57, 0.75, 10.11], [9.17, 2.62, 7.76], [11.16, 4.62, 8.4], [0.75, 8.98, 2.41], [6.58, 9.47, 13.34], [6.25, 5.7, 6.66]]}}, "density": {"method": "The volume that VASP's r²SCAN+rVV10 gave after the learned potential's quench.", "known_error": "It was about 4% under the measured density in 32 chalcogenide glasses and films.", "g_per_cm3": 5.96}, "thermal_conductivity": {"method": "Calculated by the harmonic theory of Allen and Feldman, in r²SCAN+rVV10 without spin, by our plane-wave PAW DFT code. That relaxed the cell's atoms again at its volume, to 0.003 eV/Å, and found its force constants by perturbation theory, at 420 eV and Γ. They were interpolated to 4×4×4 wavevectors. The long-ranged forces of the Born charges are left out in this cell, where the filled and empty levels at that k-point, which may be a defect's, lie within 0.5 eV, and the levels there are smeared by 0.05 eV. A mode's diffusivity sums its couplings to the others by the heat flux, and we gave that sum's delta function a Gaussian's standard deviation of 0.3 meV, which is four spacings of the lower half of the modes. The modes have Bose–Einstein statistics, and the structure is frozen at every temperature. Anharmonicity, the long free paths of sound waves, any electrons' heat and a film's interfaces are left out.", "known_error": "It usually reads low, and it failed its check on changes. For about 35 chalcogenide glasses and films at room temperature, it gave a median of about 0.75 of the measured value, and 0.6 to 1.15 for eight in ten. Most bulk selenides read about 0.7, as did Ge₂Sb₂Te₅, the best-measured film, while one laboratory's films and two Te-rich glasses mostly read high. It followed the changes among bulk Ge–Ga–Se glasses, but among like tellurides it did worse than assuming none. Other temperatures are unchecked, and many such glasses soften or crystallise below 600 K.", "at_300_k_w_per_m_k": 0.161, "along_x_y_and_z_at_300_k_w_per_m_k": [0.153, 0.159, 0.169], "by_temperature_w_per_m_k": {"100 K": 0.151, "150 K": 0.157, "200 K": 0.159, "250 K": 0.16, "300 K": 0.161, "400 K": 0.161, "500 K": 0.161, "600 K": 0.162}}, "run_times": ["r²SCAN+rVV10 relaxation, perturbation theory and Allen–Feldman sums in our DFT code (98 atoms): 3,668 s on 16 vCPUs (AMD EPYC)."]}